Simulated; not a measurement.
{"formula": "ScCo5Al4", "space_group": "P4/mmm", "property": "electric field gradients and quadrupole couplings", "method": {"name": "r²SCAN", "program": "dft", "known_error": "In our tests on 74 crystals, none a known magnet or with a U, 83 quadrupole couplings lay typically 10% from the measured ones, but small ones can be far off, and in four salts with nearly degenerate d orbitals Fe's Mössbauer splittings were mostly 1.6 to 3 times too large."}, "notes": ["The gradients are for atoms at rest. Vzz is the tensor's principal value of largest size. A coupling is the size of eQVzz/h, for the isotope's tabulated quadrupole moment Q (Stone, IAEA, INDC(NDS)-0833, 2021). A site's number counts its element's sites in the structure's order.", "The gradients are those of the magnetic state, whose order, uneven filling of the orbitals or slight distortion can give a site a gradient or an asymmetry that the structure's symmetry forbids. Where it makes a site's atoms differ, the largest is given. An NQR line leaves out the hyperfine field of that order, which would split it.", "The remaining notes are on the crystal's structure and ground state.", "r²SCAN puts the magnetic metals Cr, Fe and Co too low in energy beside many of their compounds, so one that has been made can seem unstable, most of all where that element is among its competing phases.", "r²SCAN can give a metal moments that are too large, or that the real one lacks, and can choose the wrong order."], "caution": "Some of these results are doubtful; see the notes after them.", "values": {"sites": {"Sc": {"Vzz_1e21_V_per_m2": -2.24, "asymmetry": 0.54, "isotope": "45Sc", "quadrupole_coupling_size_MHz": 11.9, "highest_NQR_line_MHz": 2.47}, "Co1": {"Vzz_1e21_V_per_m2": -2.37, "asymmetry": 0.52, "isotope": "59Co", "quadrupole_coupling_size_MHz": 24.1, "highest_NQR_line_MHz": 5.02}, "Co2": {"Vzz_1e21_V_per_m2": 1.98, "asymmetry": 0.3, "isotope": "59Co", "quadrupole_coupling_size_MHz": 20.1, "highest_NQR_line_MHz": 4.27}, "Co3": {"Vzz_1e21_V_per_m2": -2.03, "asymmetry": 0.09, "isotope": "59Co", "quadrupole_coupling_size_MHz": 20.6, "highest_NQR_line_MHz": 4.41}, "Al1": {"Vzz_1e21_V_per_m2": -0.52, "asymmetry": 0.34, "Vzz_axis": "along c", "isotope": "27Al", "quadrupole_coupling_size_MHz": 1.84, "highest_NQR_line_MHz": 0.541}, "Al2": {"Vzz_1e21_V_per_m2": -0.12, "asymmetry": 0.1, "Vzz_axis": "at right angles to c", "isotope": "27Al", "quadrupole_coupling_size_MHz": 0.439, "highest_NQR_line_MHz": 0.131}}}, "structure": {"cell": {"a": 2.878, "c": 14.666}, "sites": [["Sc", "1a", 0, 0, 0], ["Co", "1d", 0.5, 0.5, 0.5], ["Co", "2h", 0.5, 0.5, 0.1168], ["Co", "2h", 0.5, 0.5, 0.3095], ["Al", "2g", 0, 0, 0.2107], ["Al", "2g", 0, 0, 0.404]], "relaxed_in": "r²SCAN", "starting_structure": "a calculated one from the Alexandria database"}, "ground_state": {"method": "r²SCAN", "program": "dft", "energy_above_hull_meV_per_atom": 43, "magnetic_order": "antiferromagnetic"}, "notes_on_the_results": {"notes": ["By Löwdin's projections, Al1's p orbital along the axis of Vzz holds 0.89 electrons, and the two across it 0.80 each on average; Al2's p orbital along the axis of Vzz holds 0.81 electrons, and the two across it 0.80 each on average. These counts move charge from anions to cations, so they compare only between sites with like neighbours, and to about 0.03 electron. In our tests an imbalance of under 0.2 electron followed the gradient poorly.", "At Sc, Co1, Co2 and Co3, a coarser mesh of k-points may change the gradient by up to a quarter, or by 0.04 × 10²¹ V/m² where it is small.", "The remaining notes are on the crystal's structure and ground state.", "In its magnetic order, a distortion strains the crystal by up to 1.0%, which is averaged out in the structure that is given."]}, "run_times": {"this_property": ["r²SCAN single point with electric field gradients, 2 runs (20 atoms, spin-polarised): 2.0 min (420 k-points) and 2.9 min (768 k-points) on 16 vCPUs (AMD EPYC).", "r²SCAN single point (20 atoms, 392 k-points, spin-polarised): 2.5 min on 16 vCPUs (AMD EPYC).", "Together these used 2.0 vCPU-hours."]}}